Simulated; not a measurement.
{"formula": "HfOS", "space_group": "P2_13", "property": "point defect", "of": {"defect": "O vacancy"}, "method": {"name": "DD-RSH-CAM supercell at one k-point, with the atoms held where r²SCAN left them after a search in PBEsol, and corrected for its size", "program": "VASP 6.6.1, with our DFT code for the band gap and the permittivities, and pydefect 0.10.1 for the correction", "known_error": "Seven anion vacancies' levels were 0.2 eV from measured ones on average."}, "notes": ["Charges from +2 to 0 were calculated, in a supercell of 48 atoms whose images lie 9.8 Å apart. There, at one mean-value k-point, away from Γ, VASP relaxed six defect structures with PBEsol, and then, with r²SCAN, the best at each charge that the defect held. A relaxation stops, often at its first step in the second functional, once it is predicted to gain under 4 meV more in the first or 8 meV in the second, and that gain is counted. One that runs out of steps may have up to 50 meV left. The size correction (after Kumagai and Oba) uses a static permittivity of 15.4.", "The remaining notes are on the crystal's structure and ground state.", "The gap in r²SCAN is typically 20 to 30% too narrow, by our tests.", "With spin–orbit coupling a gap in r²SCAN is usually too narrow, so it needn't be nearer the real one than the gap without."], "caution": "Some of these results are doubtful; see the notes after them.", "values": {"host_band_gap_eV": 4.36, "stable_charges": [2, 1, 0], "further_charges_may_be_stable": true, "transition_levels": [{"charges": "+2/+1", "above_valence_band_eV": 2.15, "below_conduction_band_eV": 2.21}, {"charges": "+1/0", "above_valence_band_eV": 2.63, "below_conduction_band_eV": 1.73}]}, "structure": {"cell": {"a": 5.681}, "sites": [["Hf", "4a", 0.32, 0.32, 0.32], ["O", "4a", 0.9048, 0.9048, 0.9048], ["S", "4a", 0.5812, 0.5812, 0.5812]], "relaxed_in": "r²SCAN", "starting_structure": "a calculated one from the Materials Project"}, "ground_state": {"method": "r²SCAN", "program": "our DFT code", "energy_above_hull_meV_per_atom": 0, "magnetic_order": "none"}, "notes_on_the_results": {"notes": ["VASP then ran DD-RSH-CAM on three of the defect's structures and on the perfect cell, with the atoms held. Those are the states that were stable in r²SCAN or might become so, and the hybrid hasn't tested any other charge. The valence-band top is the perfect cell's highest level, moved by r²SCAN's step from its k-point to the true top, and the gap of 4.4 eV is DD-RSH-CAM's by our DFT code. These values leave out spin–orbit coupling, which narrows the ground state's gap by 0.11 eV. DD-RSH-CAM's share of exact exchange falls from 100% at short range to 15% at long range, which is the inverse of the crystal's electronic permittivity, and is half way between at 0.3 Å. Where a band edge is made of d levels whose shell isn't full, DD-RSH-CAM's gap can be far too wide: by 1 to 3 eV in the monoxides from MnO to NiO (Liu et al., 2020, J. Phys.: Condens. Matter 32, 015502). In our tests it is 0.7 eV too wide in TiO₂, whose shell is empty, and in LiCoO₂, whose cobalt has no moment, it is 6.5 eV where HSE06 gives 4.2.", "As the Fermi level rises through the gap, the defect's charge goes from +2 to +1, then 0. (+2/+1) lies 2.15 eV above the valence-band top and 2.21 eV below the conduction-band bottom. (+1/0) lies 2.63 eV above the valence-band top and 1.73 eV below the conduction-band bottom. No negative state was found to be stable in the gap.", "Counting from the valence-band top, the study from r²SCAN's energies, in HSE06's gap of 4.0 eV, has (+2/+1) at 1.89 eV; (+1/0) at 2.39 eV. That puts (+2/+1) 2.12 eV and (+1/0) 1.62 eV below HSE06's conduction-band bottom.", "At a charge of +2, its 3 nearest Hf (at first 2.08 Å away) move about 0.35 Å outwards. At a charge of +1, with one unpaired electron and 86% of the atoms' spin on three Hf, its 3 nearest Hf (at first 2.08 Å away) move about 0.15 Å outwards. At a charge of 0, its 3 nearest Hf (at first 2.08 Å away) move about 0.05 Å outwards.", "No run was made at a negative charge, since the search stops where PBEsol shows no level of the defect's own for more electrons, so such a state isn't ruled out.", "The remaining notes are on the crystal's structure and ground state.", "Learned potentials relaxed some other structures of this formula and put them higher, and DFT didn't calculate them, so one may still be lower."]}, "run_times": {"this_property": ["Our DFT code, r²SCAN DFPT permittivity and Born charges with their ground state (12 atoms, 54 k-points, further k-points of its own for the field's response): 22 s on 4 vCPUs (AMD EPYC).", "Our DFT code, RPA@r²SCAN dielectric matrix at one q-point with its ground state (12 atoms, 4 k-points, 765 empty bands, 150 eV screening cutoff): 10 s on 16 vCPUs (AMD EPYC).", "Our DFT code, DD-RSH-CAM single point (12 atoms, 32 k-points): 20 s on 16 vCPUs (AMD EPYC).", "Our DFT code, DD-RSH-CAM's screened stand-in single point with band energies (12 atoms, 32 k-points, bands at 2 k-points): 40 s on 16 vCPUs (AMD EPYC).", "Our DFT code, r²SCAN single point (12 atoms, 54 k-points): 14 s on 4 vCPUs (Intel Xeon).", "Our DFT code, HSE06 single point with band energies (12 atoms, 32 k-points, bands at 2 k-points): 25 s on 16 vCPUs (AMD EPYC).", "Our DFT code, r²SCAN single point with band energies (12 atoms, 5×5×5 k-mesh, bands at 4 k-points): 9 s on 4 vCPUs (AMD EPYC).", "Our DFT code, r²SCAN DFPT Γ-point phonons, permittivity and Born charges with their ground state (12 atoms, 54 k-points, further k-points of its own for the field's response): 19 s on 16 vCPUs (AMD EPYC).", "pydefect, finite-size charge corrections, 8 runs: 2 to 3 s each on 4 vCPUs, summing to 22 s.", "Its runs, timed or not, include those on the perfect crystal, and the semilocal search for the defect's structures."]}}